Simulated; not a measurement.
{"title": "On fluorinated monoclinic HfO₂(-111), with 18.3 F per nm², one Hf atom takes 1 H in exchange for the surface's halide", "sort": "ligand exchange", "process": "A model of a step in thermal atomic layer etching. Materials and reagents are varied systematically, so this pair needn't be a known or workable etch.", "surface": "fluorinated monoclinic HfO₂(-111), with 18.3 F per nm². The reacting atom is one of the top Hf atoms, chosen for its bonds to F. As prepared it has 5 F and 3 O as neighbours, of which 1 F is terminal. But the starting surface here is a rebuilt form that a search found, 1.19 eV below the prepared one in r²SCAN+rVV10, in which the Hf atom has already come out onto the surface, 6.3 Å from its site, and has 6 F as neighbours. An O and an F have also traded sites 8 Å from that atom, which gives 0.2 eV of that gain.", "notation": "Each energy is that of its equation's right side less the left, so it's negative where energy is released. What isn't in square brackets is a gas.", "series": [{"series": "On fluorides and fluorinated surfaces, a metal atom takes 1 H in exchange for the surface's halide", "what_changes": "the surface", "here": "fluorinated monoclinic HfO₂(-111), with 18.3 F per nm²"}, {"series": "On surfaces of HfO₂ that end in a halide, a metal atom takes 1 H in exchange for the surface's halide", "what_changes": "the face or the site", "here": "fluorinated monoclinic HfO₂(-111), with 18.3 F per nm²"}, {"series": "On fluorinated monoclinic HfO₂(-111), with 18.3 F per nm², one Hf atom takes 1 of an anionic ligand in exchange for the surface's halide", "what_changes": "the ligand", "here": "H"}, {"series": "On fluorinated monoclinic HfO₂(-111), with 18.3 F per nm², one Hf atom takes one H after another", "what_changes": "their number", "here": 1}], "method": {"slab": "The slab was cut from the bulk crystal, with 3 trilayers, of which the lowest is held. Some of the top layer's O were each exchanged for two F, at places that were sought with the learned potential PET-MAD and ranked in r²SCAN+rVV10. That layer is an oxyfluoride, with about a quarter of the F below the surface. Its back has the same ending, which is held too. For this record DFT relaxed all but the 48 held atoms of the slab's 132 (Hf₃₆O₄₈F₄₈), in a periodic cell of 11.87 by 12.09 Å at 114° (1.31 nm²) that is 30 Å high.", "dft": "Plane-wave PAW DFT in our DFT code, with a cutoff of 570 eV (around which the plane waves fade out), the Γ point alone, Gaussian smearing of 0.02 eV and a dipole correction. Each gas is one molecule in a box, at the same cutoff. Structures were converged on r²SCAN+rVV10's own forces, to 0.03 eV/Å unless a doubt says otherwise, by our optimiser, in which a learned potential only chooses the next point. Each energy is then a single point with a search for lower electronic states, magnetic ones included. The values in HSE06-D3(BJ), rev-vdW-DF2, RPBE and ωB97M-V are such single points on r²SCAN+rVV10's structures, and not those methods' own minima or saddles. RPBE has no dispersion term, so can put a state that dispersion binds, as it does a large adsorbed molecule, far too high.", "search": "Each changed surface was searched with the potential PET-MAD-S 1.6, learned from r²SCAN without spin, with D3(BJ) added, in 528 to 816 relaxations from random starts, short hot dynamics, ligands placed anew and hops of anions. Only forms in which every ligand is whole and bonded to the reacting atom, and no other metal atom has moved by over 1.6 Å, were counted. Those counts include a deeper search, from new starts and with more moves of anions, for the starting surface, the surface with 1 H on its Hf atom and 1 F fewer and the surface without its Hf atom and 4 F. The prepared surface stays the start unless DFT puts another form over 0.1 eV lower. For the surface with 1 H on its Hf atom and 1 F fewer, DFT also relaxed a form that was found from another start, or on the matching slab of Zr. A further search began from a form of the state before that DFT had relaxed. More starts were then made from these states' forms and their relatives' (with other ligands, or more or fewer, on this slab or a like one), and most were first relaxed and ranked with a second learned potential. Such a start led DFT to the given form of [the starting surface], [the surface with 1 H on its Hf atom and 1 F fewer] and [the surface without its Hf atom and 4 F]. This record's counts and times leave out that ranking, and the starts that weren't kept. Molecules' shapes and spins were searched with the learned potential OrbMol-v2. DFT relaxed the lowest one or few of each, and its own lowest is given. A lower form may exist."}, "known_errors": ["This sort missed our check against the temperatures at which chlorosilanes and TiCl₄ begin to etch fluoride powders, which tests only an order. Over 17 cases, the energy of an atom's whole removal from one flat face in r²SCAN+rVV10 put 28 of 38 like pairs (74%) in the measured order, where the mark was 75% and chance gives 50%. Those cases rest on seven slabs, and no other ligand or sort of surface was tested.", "A search with twice the effort and another seed led DFT to a form of one of the changed surfaces over 0.1 eV lower in 11 of 46 repeated cases (by up to 1.33 eV). Those repeats were made without any deeper search. On halides, slabs with 1.5 to 2.1 times the atoms changed 12 cases' energies by 0.076 eV on average (2.1% of their mean size), and by at most 0.22. VASP, on the same structures and where it found the same total moments, changed 26 cases' energies by 0.035 eV on average (1.3% of their mean size), and by at most 0.18. A finer k-mesh changed 24 cases' energies by 0.007 eV on average (0.2% of their mean size), and by at most 0.08.", "With two or more ligands on the atom, one search alone can miss a far lower form. ", "Molecules and crystals passed our check of the changes between like cases, against measured or tabulated enthalpies, which include the vibrations that these energies lack. r²SCAN+rVV10's mean errors, with their shares of the enthalpies' mean size, were 0.17 eV (5%) for 19 sublimations of halides, 0.10 eV (9%) for 13 gaseous dimers and adducts, 0.31 eV (33%) for 9 gas reactions that each exchange two to four F for Cl (half of it from InF₃ alone) and 0.33 eV (35%) for 4 reactions that form gaseous acetylacetonates. In the first two groups its values mostly lie above the enthalpies. On r²SCAN+rVV10's structures the four shares were 4, 8, 50 and 52% in HSE06-D3(BJ); 11, 10, 39 and 46% in rev-vdW-DF2; 43, 42, 41 and 53% in RPBE; 4, 5, 35 and 24% in ωB97M-V.", "Energies are electronic ones, extrapolated to no smearing, with no zero-point, thermal or entropy terms and no spin–orbit coupling. They hold for this slab and coverage, and the slab's size wasn't varied for this case.", "These are differences between minima. No barrier was calculated, nor any decomposition of the ligands, and each gas is the one written molecule, though some would condense or form larger ones."], "doubts": ["Some of these results are doubtful; see the notes after them."], "values": [{"quantity": "energy to take up the last ligand from its acid", "definition": "[the starting surface] + H₂ → [the surface with 1 H on its Hf atom and 1 F fewer] + HF", "eV": {"r²SCAN+rVV10": 2.15, "HSE06-D3(BJ)": 2.09, "rev-vdW-DF2": 2.31, "RPBE": 3.03, "ωB97M-V": 2.06}, "agreement": "The 4 methods with dispersion agree on the sign, and span 0.25 eV, or 12% of r²SCAN+rVV10's value. RPBE, without dispersion, has the same sign as r²SCAN+rVV10."}, {"quantity": "energy for the atom to leave with its ligands", "definition": "[the surface with 1 H on its Hf atom and 1 F fewer] → [the surface without its Hf atom and 4 F] + HfHF₃", "eV": {"r²SCAN+rVV10": 2.78, "HSE06-D3(BJ)": 2.46, "rev-vdW-DF2": 1.96, "RPBE": -0.02, "ωB97M-V": 2.8}, "agreement": "The 4 methods with dispersion agree on the sign, and span 0.84 eV, or 30% of r²SCAN+rVV10's value."}, {"quantity": "energy for the atom to leave as its plain halide", "definition": "[the starting surface] → [the surface without its Hf atom and 4 F] + HfF₄", "eV": {"r²SCAN+rVV10": 2.78, "HSE06-D3(BJ)": 2.59, "rev-vdW-DF2": 2.19, "RPBE": 1.03, "ωB97M-V": 2.87}, "agreement": "The 4 methods with dispersion agree on the sign, and span 0.68 eV, or 24% of r²SCAN+rVV10's value. RPBE, without dispersion, has the same sign as r²SCAN+rVV10."}, {"quantity": "energy of the whole removal from this site", "definition": "[the starting surface] + H₂ → [the surface without its Hf atom and 4 F] + HfHF₃ + HF", "eV": {"r²SCAN+rVV10": 4.94, "HSE06-D3(BJ)": 4.54, "rev-vdW-DF2": 4.27, "RPBE": 3.01, "ωB97M-V": 4.87}, "agreement": "The 4 methods with dispersion agree on the sign, and span 0.67 eV, or 14% of r²SCAN+rVV10's value. RPBE, without dispersion, has the same sign as r²SCAN+rVV10."}, {"quantity": "energy to take up the last ligand from another reagent", "definition": "[the starting surface] + SiH₄ → [the surface with 1 H on its Hf atom and 1 F fewer] + SiH₃F", "eV": {"r²SCAN+rVV10": 1.0, "HSE06-D3(BJ)": 1.09, "rev-vdW-DF2": 1.21, "RPBE": 2.06, "ωB97M-V": 0.96}, "agreement": "The 4 methods with dispersion agree on the sign, and span 0.25 eV, or 25% of r²SCAN+rVV10's value. RPBE, without dispersion, has the same sign as r²SCAN+rVV10."}, {"quantity": "energy of the whole removal from this site by that reagent", "definition": "[the starting surface] + SiH₄ → [the surface without its Hf atom and 4 F] + HfHF₃ + SiH₃F", "eV": {"r²SCAN+rVV10": 3.78, "HSE06-D3(BJ)": 3.54, "rev-vdW-DF2": 3.17, "RPBE": 2.04, "ωB97M-V": 3.76}, "agreement": "The 4 methods with dispersion agree on the sign, and span 0.61 eV, or 16% of r²SCAN+rVV10's value. RPBE, without dispersion, has the same sign as r²SCAN+rVV10."}], "notes": ["In the search for the surface with 1 H on its Hf atom and 1 F fewer, the learned potential met a form 1.26 eV below the given one, in which a ligand broke up or bonded to another atom than a metal's, and which DFT didn't calculate. That potential is unreliable where electrons pass to such a metal: it put a hydride on ZrF₄ 2.2 eV lower with its H moved to an F, which in r²SCAN+rVV10 is 2.7 eV higher.", "With 1 H, 1 of the surface's own O has changed site. That state's energy includes this, on which the methods can differ much.", "With 1 H, the Hf atom has moved 6.5 Å from its place in the rebuilt surface."], "states": {"about": "All of these are r²SCAN+rVV10's, unless a key names another method. An atom's number is its place in the cell, and a bonded neighbour is any atom within about 1.3 times the sum of the covalent radii. A slab's gap and edges are those of the whole thin slab at its k-points, surface states and underside included, so they aren't the material's own. Where a molecule has no bound empty level, its LUMO is a state of its box. The dipole is the whole cell's, and is positive where its positive end is on top. Numbers differ from state to state. Positions are those of the reacting atom, its ligands and their bonded neighbours, or of the atoms around a vacancy, with the vacuum along +z.", "each": [{"state": "the starting surface", "formula": "Hf₃₆O₄₈F₄₈", "other_starts_relaxed_by_dft_lie_higher_by_eV": [0.22, 0.35, 0.62, 0.67, 0.68, 0.76, 0.77, 0.9, 1.19], "bonded_neighbours_Å": {"Hf112": "F127 1.88, F131 1.89, F95 1.89, F125 2.19, F130 2.20, F128 2.22"}, "bonds_that_tie_it_to_the_surface_Å": {"Hf112": [2.19, 2.2, 2.22]}, "bader_charges_e": {"Hf112": 2.85}, "gap_eV": {"r²SCAN+rVV10": 5.09, "HSE06-D3(BJ)": 6.27}, "band_edges_from_the_vacuum_eV": {"r²SCAN+rVV10": {"highest_filled": -9.91, "lowest_empty": -4.83}, "HSE06-D3(BJ)": {"highest_filled": -10.78, "lowest_empty": -4.51}}, "dipole_e_Å": -0.24, "positions_Å": "F95 0.26 -3.77 18.75; Hf112 -0.50 -2.18 18.07; F125 -1.22 -0.74 16.59; F127 -1.98 -1.86 19.19; F128 0.85 -2.43 16.33; F130 -1.84 -3.41 16.84; F131 0.70 -0.86 18.68"}, {"state": "the surface with 1 H on its Hf atom and 1 F fewer", "formula": "Hf₃₆HO₄₈F₄₇", "other_starts_relaxed_by_dft_lie_higher_by_eV": [0.33, 0.36, 0.37, 0.37, 0.39, 0.49, 0.94, 0.99, 1.01, 1.29], "bonded_neighbours_Å": {"Hf111": "F121 1.87, F126 1.97, F131 2.01, F123 2.02, H132 1.96, O108 2.31"}, "bonds_that_tie_it_to_the_surface_Å": {"Hf111": [1.97, 2.01, 2.02, 2.31]}, "ligands'_bonds_to_metal_atoms_Å": ["H: H132–Hf106 2.01, H132–Hf111 1.96"], "rise_from_its_starting_place_Å": -0.86, "bader_charges_e": {"Hf111": 2.76, "H132": -0.56}, "gap_eV": {"r²SCAN+rVV10": 4.97, "HSE06-D3(BJ)": 6.15}, "band_edges_from_the_vacuum_eV": {"r²SCAN+rVV10": {"highest_filled": -9.27, "lowest_empty": -4.3}, "HSE06-D3(BJ)": {"highest_filled": -10.14, "lowest_empty": -3.99}}, "dipole_e_Å": 0.21, "positions_Å": "Hf106 -4.31 1.98 14.45; O108 -6.18 1.43 14.96; Hf111 -5.70 1.65 17.21; F121 -5.28 1.94 19.01; F123 -6.88 3.22 16.74; F126 -4.22 0.57 16.47; F131 -7.18 0.31 17.06; H132 -4.46 2.84 16.26"}, {"state": "H₂", "formula": "H₂", "bonded_neighbours_Å": {"H1": "H2 0.74"}, "bader_charges_e": {"H1": 0.0, "H2": 0.0}}, {"state": "HF", "formula": "HF", "bonded_neighbours_Å": {"H1": "F2 0.92"}, "bader_charges_e": {"H1": 0.72, "F2": -0.72}}, {"state": "the surface without its Hf atom and 4 F", "formula": "Hf₃₅O₄₈F₄₄", "other_starts_relaxed_by_dft_lie_higher_by_eV": [0.29, 0.32, 0.35, 0.35, 0.69, 0.93, 1.0, 1.0, 1.02, 1.18], "bonded_neighbours_Å": {"F124": "Hf105 1.89", "F126": "Hf111 1.89", "F121": "Hf103 1.89", "Hf105": "F124 1.89, F100 2.22, O93 2.11, O110 2.14, O88 2.18, O86 2.21, O80 2.23", "F123": "Hf106 1.90", "Hf112": "F127 1.87, F116 2.10, F99 2.22, F113 2.43, O85 2.05, O110 2.12, O88 2.14", "Hf106": "F123 1.90, F119 2.18, O89 2.10, O108 2.12, O85 2.14, O91 2.23, O79 2.27"}, "gap_eV": {"r²SCAN+rVV10": 5.04, "HSE06-D3(BJ)": 6.23}, "dipole_e_Å": -0.01, "positions_Å": "Hf105 -3.50 9.35 14.50; Hf106 2.61 13.06 14.53; Hf112 -0.61 10.79 15.18; F121 -6.46 10.78 16.63; F123 2.82 12.85 16.41; F124 -3.72 9.42 16.38; F126 -7.11 7.24 16.94"}, {"state": "HfHF₃", "formula": "HfHF₃", "bonded_neighbours_Å": {"Hf1": "H2 1.82, F5 1.88, F3 1.88, F4 1.88"}, "bader_charges_e": {"Hf1": 2.61, "H2": -0.53, "F3": -0.69, "F4": -0.69, "F5": -0.69}, "homo_lumo_gap_eV": {"r²SCAN+rVV10": 6.26, "HSE06-D3(BJ)": 7.25}, "positions_Å": "Hf1 8.22 8.26 8.28; H2 6.71 7.92 9.25; F3 9.05 6.61 7.97; F4 7.66 9.08 6.68; F5 9.29 9.41 9.32"}, {"state": "HfF₄", "formula": "HfF₄", "bonded_neighbours_Å": {"Hf1": "F5 1.89, F2 1.89, F4 1.89, F3 1.89"}, "bader_charges_e": {"Hf1": 2.78, "F5": -0.69}}, {"state": "SiH₄", "formula": "SiH₄", "bonded_neighbours_Å": {"Si1": "H2 1.48, H4 1.48, H3 1.48, H5 1.48"}, "bader_charges_e": {"Si1": 2.77, "H5": -0.69}}, {"state": "SiH₃F", "formula": "SiH₃F", "bonded_neighbours_Å": {"Si1": "H3 1.48, H2 1.48, H4 1.48, F5 1.60"}, "bader_charges_e": {"Si1": 2.96, "H4": -0.7, "F5": -0.87}}]}, "notes_on_the_results": {"doubts": ["In the surface with 1 H on its Hf atom and 1 F fewer, 3 atoms that lay over 6 Å from the site have moved by over 0.9 Å, so its energy includes a wider rearrangement, and may depend on the cell."]}, "run_times": ["r²SCAN+rVV10 relaxation in our DFT code, with the learned potential PET-MAD choosing the steps, 37 runs (127 to 132 atoms): 49 to 364 s each on 16 vCPUs (AMD EPYC, AMD EPYC 9755, Intel Xeon).", "r²SCAN+rVV10 single point in our DFT code, with a search for lower electronic states, 37 runs (127 to 132 atoms): 107 to 385 s each on 16 vCPUs (AMD EPYC, AMD EPYC 9755, Intel Xeon).", "search for low forms with the learned potential PET-MAD and D3(BJ), 8 runs (127 to 132 atoms): 788 to 7,821 s each on 16 vCPUs (AMD EPYC, Intel Xeon).", "search for low forms with the learned potential PET-MAD and D3(BJ), 3 runs (132 atoms): 2,645 to 3,194 s each on 32 vCPUs (AMD EPYC).", "rev-vdW-DF2 single point in our DFT code, with a search for lower electronic states, 4 runs (127 to 132 atoms): 71 to 164 s each on 16 vCPUs (AMD EPYC, AMD EPYC 9755).", "RPBE single point in our DFT code, with a search for lower electronic states, 4 runs (127 to 132 atoms): 51 to 153 s each on 16 vCPUs (AMD EPYC, AMD EPYC 9755).", "HSE06-D3(BJ) single point in our DFT code, with a search for lower electronic states, 4 runs (127 to 132 atoms): 23 to 25 s each on one H100.", "ωB97M-V single point in our DFT code, with a search for lower electronic states, 4 runs (127 to 132 atoms): 56 to 64 s each on one H100.", "search for a molecule's low forms with the learned potential OrbMol-v2, 6 runs (2 to 5 atoms): 13 to 21 s each on 8 vCPUs (AMD EPYC, Intel Xeon).", "r²SCAN+rVV10 relaxation of a molecule in our DFT code, with the learned potential OrbMol-v2 choosing the steps, 6 runs (2 to 5 atoms): 10 to 37 s each on 16 vCPUs (AMD EPYC).", "r²SCAN+rVV10 single point of a molecule in our DFT code, with a search for lower electronic states, 6 runs (2 to 5 atoms): 32 to 98 s each on 8 vCPUs (AMD EPYC).", "rev-vdW-DF2 single point of a molecule in our DFT code, with a search for lower electronic states, 6 runs (2 to 5 atoms): 16 to 39 s each on 8 vCPUs (AMD EPYC).", "RPBE single point of a molecule in our DFT code, with a search for lower electronic states, 6 runs (2 to 5 atoms): 8 to 19 s each on 8 vCPUs (AMD EPYC).", "HSE06-D3(BJ) single point of a molecule in our DFT code, with a search for lower electronic states, 5 runs (2 to 5 atoms): 19 to 42 s each on 8 vCPUs (AMD EPYC).", "ωB97M-V single point of a molecule in our DFT code, with a search for lower electronic states, 4 runs (2 to 5 atoms): 66 to 215 s each on 8 vCPUs (AMD EPYC).", "a run of our DFT code that needed more memory (5 atoms): 107 s on 8 vCPUs (AMD EPYC).", "ωB97M-V single point of a molecule in our DFT code, with a search for lower electronic states (5 atoms): 19 s on one H200.", "HSE06-D3(BJ) single point of a molecule in our DFT code, with a search for lower electronic states (5 atoms): 11 s on one H200.", "ωB97M-V single point of a molecule in our DFT code, with a search for lower electronic states (5 atoms): 17 s on one H100."]}